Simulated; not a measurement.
{"formula": "Li3SrOsN3", "space_group": "R-3", "property": "Mössbauer parameters", "of": {"nucleus": "189Os"}, "method": {"name": "r²SCAN", "program": "dft", "known_error": "These runs use the DFT code's usual PAW data, as the ground state did."}, "notes": ["The parameters are for atoms at rest. Velocities are for the γ ray of 36.2 keV. The coupling is eQVzz, for the ground level's tabulated quadrupole moment Q of +860 mb (Stone, IAEA, INDC(NDS)-0833, 2021).", "The hyperfine field rests on the calculated magnetic order, leaves out its orbital and dipolar parts, which can be as large, and isn't given as a value. It has hardly been tested at this nucleus, and may be several times off.", "The isomer shift is against a source of ¹⁸⁹Ir, from the density at the nucleus by a straight line that is fitted to the measured shifts of 5 sites. So few sites, none of them in an alloy, make the known error itself unsure, and three of them are complex ions, which we calculated in salts of our own choice. We haven't compared this nucleus's calculated couplings with measured ones.", "Spin–orbit coupling is left out, which can move the gradients at and beside Os. In our tests it moved some heavy elements' by next to nothing, and Bi's in Bi₂Se₃ by over half.", "The gradients are those of the magnetic state, whose order, uneven filling of the orbitals or slight distortion can give a site a gradient or an asymmetry that the structure's symmetry forbids.", "The gradient at Os depends on how its open d shell is filled, which spin–orbit coupling, left out here, can change. In our tests on four salts of Fe with nearly degenerate d orbitals, the splittings were mostly 1.6 to 3 times too large.", "The remaining notes are on the crystal's structure and ground state.", "The magnetic orders were compared without spin–orbit coupling, which is strong on Os, and can change which is lowest.", "r²SCAN can choose the wrong magnetic order, or give one to a crystal that really has none."], "caution": "The crystal's structure or ground state is in some doubt; see the notes after the results.", "structure": {"cell": {"a": 5.874, "c": 19.557}, "sites": [["Li", "18f", 0.0246, 0.3934, 0.3686], ["Sr", "6c", 0, 0, 0.1624], ["Os", "6c", 0, 0, 0.4387], ["N", "18f", 0.0041, 0.3072, 0.5935]], "relaxed_in": "r²SCAN", "starting_structure": "a calculated one, made by putting other elements into a structure from the Materials Project or the Crystallography Open Database and relaxing it with the learned potential PET-OMat"}, "values": {"sites": {"Os": {"isomer_shift_mm_per_s": -1.73, "quadrupole_coupling_mm_per_s": 4.65, "Vzz_1e21_V_per_m2": 6.52, "asymmetry": 0.06, "Vzz_axis": "along c", "contact_hyperfine_field_T": null}}}, "ground_state": {"method": "r²SCAN", "program": "dft", "energy_above_hull_meV_per_atom": 20, "magnetic_order": "antiferromagnetic"}, "notes_on_the_results": {"notes": ["At Os the calculation gives a contact hyperfine field of size 29.4 T.", "By Löwdin's projections in the DFT code, Os's d orbitals hold 6.38 electrons, and dxy + dx²−y² − (dxz + dyz)/2 − dz² is −0.36, with z along the axis of Vzz. These counts move charge from anions to cations, so they compare only between sites with like neighbours, and to about 0.03 electron. A positive imbalance makes Vzz more positive, but uneven p orbitals, which aren't counted, often outweigh it.", "The remaining notes are on the crystal's structure and ground state.", "Calculated moments can open a gap as narrow as this crystal's in one that is really a metal, as r²SCAN's do in TaSe₂, though a real gap may also be wider."]}, "run_times": {"this_property": ["r²SCAN single point with electric field gradients (32 atoms, 100 k-points, spin-polarised): 72 s on 16 vCPUs (Intel Xeon).", "r²SCAN single point (32 atoms, 100 k-points, spin-polarised): 86 s on 16 vCPUs (Intel Xeon).", "Together these used 42 vCPU-minutes."]}}